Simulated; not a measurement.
{"formula": "Li2HoIO6", "space_group": "R-3", "property": "relaxed structure and formation energy", "method": {"name": "r²SCAN", "program": "our DFT code", "known_error": "On compounds of trivalent lanthanides with 4f in the core in our tests, it missed measured volumes by 1.5% and five formation enthalpies by 0.1 eV per atom on average. Its competing phases and elements may have used any of our builds. Put on one zero, their energies agreed within 0.13 meV per atom in nine of ten, but about one magnetic run in fifty ended in another state."}, "notes": ["A learned potential took the relaxation's first steps, and DFT finished it. No distortion of lower symmetry was looked for, except any that an order of spins or orbitals brings, so the crystal may be unstable against one.", "The values with spin–orbit coupling rest on a further run, with no atom moved. All the others leave it out. In our tests on six compounds, our DFT code and VASP differed by 0.01 eV per atom on average in the coupling's effect on the formation energy.", "The hull is built from a list of measured and predicted phases of these elements, in the same method. Most of those were relaxed by a learned potential and then loosely by DFT, which in a few left the potential's cell as it was.", "Our list of phases has no other structure of this formula, so none was compared.", "Ho is calculated as trivalent, with its 4f electrons held in the core, so their moment and levels are left out. Its PAW file is pslibrary's, regenerated with an added f projector that was set by agreement with VASP.", "Holding 4f in the core leaves false steps in formation energy from one lanthanide to the next. In our tests against measurement, and relative to La₂O₃, the sesquioxides in plain r²SCAN are bound too weakly by 0.4 eV for each Pr, 0.25 for Nd and 0.1 for Sm, and too strongly by up to 0.1 for Tb to Er and 0.2 for Tm. Gd's and Lu's, with 4f in the valence, are 0.15 and 0.2 too weak on that scale. The steps are smaller in alloys. The energy above the hull mostly cancels these steps. A frozen 4f shell overstates the lanthanides' contraction. In our r²SCAN tests against measured cells, insulators' volumes were typically 2% too large with Pr or Nd and 1 to 2% too small with Dy to Tm, against 0.5% too large with Y, La or Lu.", "The gap in r²SCAN is usually too narrow, but the 4f levels that are left out, above all Pr's and Tb's, can really lie inside a wide gap, and make the real one narrower still.", "Its values with spin–orbit coupling are our DFT code's without it, plus the changes that VASP finds in r²SCAN, since our DFT code can't add it with our PAW files that hold 4f electrons in the core."], "values": {"formation_energy_eV_per_atom": -1.925, "energy_above_hull_meV_per_atom": 0, "band_gap_eV": 3.7, "gap_is_direct": false, "least_direct_gap_eV": 3.91, "density_g_per_cm3": 5.83, "volume_Å3_per_atom": 11.44, "magnetic_order_without_4f_moments": "none", "formation_energy_with_spin_orbit_eV_per_atom": -1.915, "band_gap_with_spin_orbit_eV": 3.7, "least_direct_gap_with_spin_orbit_eV": 3.91, "dimensions_of_bonding": 3, "is_polar": false, "nearest_neighbours_Å": {"I–O": 1.88, "Li–O": 1.96, "Ho–O": 2.25}, "neighbours": {"Li": "6 O (3 at 1.96 and 3 at 2.33 Å) [LiO₆ octahedron, uneven bonds, angles 75 to 112°]", "Ho": "6 O at 2.25 Å [HoO₆ octahedron, angles 83 to 97°]", "I": "6 O at 1.88 Å [IO₆ octahedron]", "O": "1 I at 1.88 Å, 2 Li at 1.96 and 2.33 Å and 1 Ho at 2.25 Å"}, "shortest_distances_of_other_pairs_Å": {"Li–Ho": 3.01, "Li–Li": 3.13}, "lowest_mixture_of_other_formulas": [{"formula": "Li5IO6", "space_group": "P3_112", "share_of_atoms": 0.48, "formation_energy_eV_per_atom": -1.684, "structure_is_from": "the Materials Project"}, {"formula": "HoO(IO3)", "space_group": "Pca2_1", "share_of_atoms": 0.312, "formation_energy_eV_per_atom": -1.903, "structure_is_by_analogy": true}, {"formula": "Ho6IO12", "space_group": "R-3", "share_of_atoms": 0.152, "formation_energy_eV_per_atom": -3.225, "structure_is_from": "Alexandria"}, {"formula": "O2", "space_group": "C2/m", "share_of_atoms": 0.056, "formation_energy_eV_per_atom": -0.028, "structure_is_from": "the Materials Project"}], "energy_above_that_mixture_meV_per_atom": -32}, "structure": {"cell": {"a": 5.135, "c": 15.036}, "sites": [["Li", "6c", 0, 0, 0.2003], ["Ho", "3a", 0, 0, 0], ["I", "3b", 0, 0, 0.5], ["O", "18f", 0.0217, 0.3773, 0.2373]], "relaxed_in": "r²SCAN", "before_relaxation": {"source": "a calculated one from the Alexandria database", "space_group": "R-3", "cell": {"a": 5.208, "c": 15.161}, "sites": [["Li", "6c", 0, 0, 0.2], ["Ho", "3a", 0, 0, 0], ["I", "3b", 0, 0, 0.5], ["O", "18f", 0.0204, 0.3794, 0.2375]]}}, "notes_on_the_results": {"notes": ["Through its 6 O, Li shares a face with 1 Ho, edges with 3 Li and 3 I, and corners with 3 Ho. Through its 6 O, Ho shares faces with 2 Li, and corners with 6 Li and 6 I. Through its 6 O, I shares edges with 6 Li, and corners with 6 Ho.", "The formation energy is relative to bcc Li, hcp Ho (taken without spin, though weak 5d moments would lower that metal by about 20 meV per atom in r²SCAN with 4f frozen), solid I₂ and O₂ molecules.", "The relaxed crystal is itself among the listed phases, one from Alexandria.", "No moments survive from a start with parallel spins.", "The band gap is indirect, from the zone-boundary point k = (0.5, 0, 0.5) to the zone-boundary point k = (0, 0.5, 1). The least direct gap lies at the zone-boundary point k = (0, 0.5, 1). Here k is in the reciprocal axes of the conventional cell.", "In VASP's r²SCAN, the gap with spin–orbit coupling is 3.66 eV, against 3.67 eV without it."]}, "run_times": {"relaxation_and_ground_state": ["The learned potential PET-OMat, first guess at the structure, which DFT may not use (10 atoms): 16 s on 4 vCPUs (AMD EPYC).", "Our DFT code, r²SCAN single point, 2 runs (10 atoms): 12 s (98 k-points, spin-polarised) and 18 s (432 k-points) on 4 vCPUs (Intel Xeon).", "Our DFT code, r²SCAN relaxation (10 atoms, 98 k-points, 6 steps): 11 s on 4 vCPUs (Intel Xeon).", "Our DFT code, r²SCAN single point with band energies, 2 runs (10 atoms, 98 k-points): 11 s (bands at 29 k-points) and 17 s (bands at 91 k-points) on 4 vCPUs (Intel Xeon)."]}}